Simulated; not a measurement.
{"formula": "LiAuSb", "space_group": "F-43m", "property": "Bader charges", "method": {"name": "r²SCAN, with Bader's analysis of the density", "program": "our DFT code", "known_error": "In our tests on over 100 crystals, our DFT code's and VASP's mean charges of an element differed by 0.01 e in the median, and by about 0.3 e at most, in perchlorates, where our DFT code's match a calculation with all the electrons."}, "notes": ["A Bader charge is not an oxidation state: in a salt it's usually smaller, and in an alloy it also counts how the atoms share the space.", "Our own script averages the atoms' charges, and gives any maximum of the density on a bond between two like atoms of a non-metal or metalloid to those atoms.", "Electrons between the atoms, as in an electride, count as an atom's unless the density has a maximum there.", "The values leave out spin–orbit coupling."], "caution": "The crystal's structure or ground state is in some doubt; see the notes after the results.", "structure": {"cell": {"a": 6.374}, "sites": [["Li", "4a", 0, 0, 0], ["Au", "4b", 0.5, 0.5, 0.5], ["Sb", "4c", 0.25, 0.25, 0.25]], "relaxed_in": "r²SCAN", "starting_structure": "a calculated one from the Materials Project"}, "values": {"mean_charges_e": {"Li": 0.87, "Au": -0.7, "Sb": -0.18}, "mean_basin_volumes_Å3": {"Li": 3.8, "Au": 30.4, "Sb": 30.6}}, "ground_state": {"method": "r²SCAN", "program": "our DFT code", "energy_above_hull_meV_per_atom": 157, "magnetic_order": "none"}, "notes_on_the_results": {"notes": ["The remaining notes are on the crystal's structure and ground state.", "The crystal lies 157 meV per atom above another structure of this formula, one from Alexandria in space group F-43m too but with its atoms arranged differently."]}, "run_times": {"this_property": ["Our DFT code, r²SCAN single point with Bader charges (3 atoms, 15×15×15 k-mesh): 8 s on 4 vCPUs (AMD EPYC)."]}}